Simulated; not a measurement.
{"formula": "YOF", "space_group": "R-3m", "property": "electric field gradients and quadrupole couplings", "method": {"name": "r²SCAN", "program": "dft", "known_error": "In our tests on 74 crystals, 83 quadrupole couplings of various elements lay typically 10% from the measured ones, and within 25% four times in five, though small ones can be far off."}, "notes": ["The gradients are for atoms at rest. Vzz is the tensor's principal value of largest size. A coupling is the size of eQVzz/h, for the isotope's tabulated quadrupole moment Q (Stone, IAEA, INDC(NDS)-0833, 2021).", "The remaining notes are on the crystal's structure and ground state.", "The gap in r²SCAN is typically 20 to 30% too narrow, by our tests."], "structure": {"cell": {"a": 3.797, "c": 18.904}, "sites": [["Y", "6c", 0, 0, 0.2415], ["O", "6c", 0, 0, 0.1213], ["F", "6c", 0, 0, 0.3695]], "relaxed_in": "r²SCAN", "starting_structure": "a measured one from the Crystallography Open Database"}, "values": {"sites": {"Y": {"Vzz_1e21_V_per_m2": 1.51, "asymmetry": 0.0}, "O": {"Vzz_1e21_V_per_m2": -0.55, "asymmetry": 0.0, "Vzz_axis": "along c (towards a neighbouring Y)", "isotope": "17O", "quadrupole_coupling_size_MHz": 0.343, "highest_NQR_line_MHz": 0.103}, "F": {"Vzz_1e21_V_per_m2": 1.09, "asymmetry": 0.0}}}, "ground_state": {"method": "r²SCAN", "program": "dft", "energy_above_hull_meV_per_atom": 0, "magnetic_order": "none"}, "notes_on_the_results": {"notes": ["By Löwdin's projections, O's p orbital along the axis of Vzz holds 1.69 electrons, and the two across it 1.67 each on average. These counts move charge from anions to cations, so they compare only between sites with like neighbours, and to about 0.03 electron. So small an imbalance says little about the gradient."]}, "run_times": {"this_property": ["r²SCAN single point with electric field gradients (6 atoms, 500 k-points): 5 s on 4 vCPUs (Intel Xeon).", "r²SCAN single point (6 atoms, 500 k-points): 3 s on 4 vCPUs (AMD EPYC).", "Together these used 32 vCPU-seconds."]}}